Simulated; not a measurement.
{"formula": "Nd2Zn3Ge6", "space_group": "Cmcm", "property": "Bader charges", "method": {"name": "r²SCAN, with Bader's analysis of the density", "program": "our DFT code", "known_error": "In our tests on ten compounds of lanthanides with 4f in the core, our DFT code's charge on the lanthanide was 0.03 to 0.08 e higher than VASP's, and no other element's differed by more."}, "notes": ["Sites are numbered by element in the order of the structure's list, and are given only where an element's atoms differ by 0.05 e or more.", "A Bader charge is not an oxidation state: in a salt it's usually smaller, and in an alloy it also counts how the atoms share the space.", "Our own script averages the atoms' charges, and gives any maximum of the density on a bond between two like atoms of a non-metal or metalloid to those atoms.", "Electrons between the atoms, as in an electride, count as an atom's unless the density has a maximum there.", "The remaining notes are on the crystal's structure and ground state.", "Nd is calculated as trivalent, with its 4f electrons held in the core, so their moment and levels are left out. Its PAW file is pslibrary's, regenerated with an added f projector that was set by agreement with VASP."], "structure": {"cell": {"a": 5.922, "b": 24.724, "c": 5.914}, "sites": [["Nd", "4c", 0, 0.1067, 0.25], ["Nd", "4c", 0, 0.3936, 0.25], ["Zn", "4c", 0, 0.6601, 0.25], ["Zn", "8e", 0.237, 0, 0], ["Ge", "4c", 0, 0.5585, 0.25], ["Ge", "4c", 0, 0.9327, 0.25], ["Ge", "16h", 0.2148, 0.2014, 0.5349]], "relaxed_in": "r²SCAN", "starting_structure": "a measured one from the Crystallography Open Database"}, "values": {"mean_charges_e": {"Nd": 1.49, "Zn": 0.11, "Ge": -0.55}, "charges_of_unlike_sites_e": {"Ge1": -1.05, "Ge2": -1.02, "Ge3": -0.31}, "mean_basin_volumes_Å3": {"Nd": 20.2, "Zn": 15.2, "Ge": 21.8}}, "ground_state": {"method": "r²SCAN", "program": "our DFT code", "energy_above_hull_meV_per_atom": 6, "magnetic_order_without_4f_moments": "none"}, "run_times": {"this_property": ["Our DFT code, r²SCAN single point with Bader charges (22 atoms, 196 k-points): 47 s on 16 vCPUs (AMD EPYC)."]}}